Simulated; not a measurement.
{"formula": "Mg2AgIn", "space_group": "P4/mmm", "property": "Bader charges", "method": {"name": "r²SCAN, with Bader's analysis of the density", "program": "our DFT code", "known_error": "In our tests on over 100 crystals, our DFT code's and VASP's mean charges of an element differed by 0.01 e in the median, and by about 0.3 e at most, in perchlorates, where our DFT code's match a calculation with all the electrons."}, "notes": ["A Bader charge is not an oxidation state: in a salt it's usually smaller, and in an alloy it also counts how the atoms share the space.", "Our own script averages the atoms' charges, and gives any maximum of the density on a bond between two like atoms of a non-metal or metalloid to those atoms.", "Electrons between the atoms, as in an electride, count as an atom's unless the density has a maximum there."], "caution": "The crystal's structure or ground state is in some doubt; see the notes after the results.", "values": {"mean_charges_e": {"Mg": 1.51, "Ag": -1.48, "In": -1.54}, "mean_basin_volumes_Å3": {"Mg": 7.0, "Ag": 31.5, "In": 35.4}}, "structure": {"cell": {"a": 4.522, "c": 3.954}, "sites": [["Mg", "2e", 0, 0.5, 0.5], ["Ag", "1a", 0, 0, 0], ["In", "1c", 0.5, 0.5, 0]], "relaxed_in": "r²SCAN", "starting_structure": "a calculated one from the Alexandria database"}, "ground_state": {"method": "r²SCAN", "program": "our DFT code", "energy_above_hull_meV_per_atom": 34, "magnetic_order": "none"}, "notes_on_the_results": {"notes": ["The remaining notes are on the crystal's structure and ground state.", "The crystal's relaxation began in space group Cmmm with 4 atoms in the primitive cell, and ended within 0.03 Å of the higher symmetry of space group P4/mmm.", "Another structure of this formula, one from Alexandria in space group P4/mmm too but with its atoms arranged differently, lies 17 meV per atom below the crystal."]}, "run_times": {"this_property": ["Our DFT code, r²SCAN single point with Bader charges (4 atoms, 2,592 k-points): 19 s on 4 vCPUs (Intel Xeon)."]}}